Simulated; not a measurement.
{"formula": "CoNbO4", "space_group": "C2/m", "property": "electric field gradients and quadrupole couplings", "method": {"name": "r²SCAN+U (U = 2.3 eV on Co)", "program": "dft", "known_error": "In our tests on 74 crystals, none a known magnet or with a U, 83 quadrupole couplings lay typically 10% from the measured ones, but small ones can be far off, and in four salts with nearly degenerate d orbitals Fe's Mössbauer splittings were mostly 1.6 to 3 times too large."}, "notes": ["The gradients are for atoms at rest. Vzz is the tensor's principal value of largest size. A coupling is the size of eQVzz/h, for the isotope's tabulated quadrupole moment Q (Stone, IAEA, INDC(NDS)-0833, 2021). A site's number counts its element's sites in the structure's order.", "The remaining notes are on the crystal's structure and ground state.", "In a compound of low-spin Fe, Co or Ni without moments, the gap in r²SCAN+U can be too wide as well as too narrow."], "values": {"sites": {"Co": {"Vzz_1e21_V_per_m2": 3.45, "asymmetry": 0.42, "isotope": "59Co", "quadrupole_coupling_size_MHz": 35.0, "highest_NQR_line_MHz": 7.37}, "Nb": {"Vzz_1e21_V_per_m2": 2.65, "asymmetry": 0.22, "Vzz_axis": "at 69° to its shortest bond (to O)", "isotope": "93Nb", "quadrupole_coupling_size_MHz": 20.5, "highest_NQR_line_MHz": 3.4}, "O1": {"Vzz_1e21_V_per_m2": 5.24, "asymmetry": 0.41, "isotope": "17O", "quadrupole_coupling_size_MHz": 3.24, "highest_NQR_line_MHz": 0.943}, "O2": {"Vzz_1e21_V_per_m2": 3.61, "asymmetry": 0.06, "isotope": "17O", "quadrupole_coupling_size_MHz": 2.24, "highest_NQR_line_MHz": 0.671}, "O3": {"Vzz_1e21_V_per_m2": -6.04, "asymmetry": 0.8, "isotope": "17O", "quadrupole_coupling_size_MHz": 3.74, "highest_NQR_line_MHz": 1.02}, "O4": {"Vzz_1e21_V_per_m2": -6.84, "asymmetry": 0.25, "isotope": "17O", "quadrupole_coupling_size_MHz": 4.24, "highest_NQR_line_MHz": 1.26}}}, "structure": {"cell": {"a": 12.075, "b": 3.803, "c": 6.456, "beta": 107.86}, "sites": [["Co", "4i", 0.2052, 0, 0.3283], ["Nb", "4i", 0.1049, 0, 0.7365], ["O", "4i", 0.0569, 0, 0.3625], ["O", "4i", 0.1438, 0, 0.026], ["O", "4i", 0.2639, 0, 0.6395], ["O", "4i", 0.3587, 0, 0.3025]], "relaxed_in": "r²SCAN+U (U = 2.3 eV on Co)", "starting_structure": "a measured one from the Crystallography Open Database"}, "ground_state": {"method": "r²SCAN+U", "program": "dft", "energy_above_hull_meV_per_atom": 48, "magnetic_order": "none"}, "notes_on_the_results": {"notes": ["By Löwdin's projections, Nb's d orbitals hold 3.06 electrons, and dxy + dx²−y² − (dxz + dyz)/2 − dz² is +0.07, with z along the axis of Vzz. These counts move charge from anions to cations, so they compare only between sites with like neighbours, and to about 0.03 electron. A positive imbalance makes Vzz more positive, but uneven p orbitals, which aren't counted, often outweigh it."]}, "run_times": {"this_property": ["r²SCAN+U single point with electric field gradients (12 atoms, 270 k-points): 26 s on 4 vCPUs (AMD EPYC).", "r²SCAN+U single point (12 atoms, 270 k-points): 33 s on 4 vCPUs (AMD EPYC).", "Together these used 3.9 vCPU-minutes."]}}